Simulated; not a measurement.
{"conductor": "W (bcc)", "boundary": "Σ33 (441)[1-10] symmetric tilt boundary", "disorientation_deg": 20.1, "series": ["The resistance of grain boundaries in W (bcc): symmetric tilt about [1-10]", "The resistance of the Σ33 (441)[1-10] symmetric tilt boundary in cubic conductors"], "method": "Landauer transmission at zero bias between two semi-infinite perfect crystals, from plane-wave PAW DFT in our DFT code, in r²SCAN, PBEsol, LAK (the meta-GGA of Lebeda, Aschebrock and Kümmel) and PBEsol+SOC (with spin–orbit coupling), all on one structure. The junction's potential comes from a slab of 196 atoms, with about 15 Å or more of each crystal, k-points that span 38 Å or more, a Gaussian smearing of 0.1 eV and no search for lower electronic states. Each crystal's potential comes from a bulk run of its own. The plane waves fade out smoothly around 330 eV in r²SCAN, 330 eV in PBEsol, 570 eV in LAK and 330 eV in PBEsol+SOC. The conductance per area, G, is averaged over the electrons' energies at 300 K, with the atoms at rest, and is summed over 386 inequivalent k-points in r²SCAN, which the program refined. With G₁ and G₂ the perfect crystals' ballistic conductances, the specific resistance is 1/G − (1/G₁ + 1/G₂)/2, a formula that takes the arriving electrons' directions to be randomised. 1 fΩ m² is 10⁻¹⁵ Ω m². In r²SCAN, PBEsol, LAK and PBEsol+SOC we left out the program's second self-consistent run, at 300 K and on refined k-points.", "structure_found_by": "The clean boundary is flat, ordered and at 0 K. 3,724 trials on interatomic potentials, ranked by the learned potential PET-MAD, proposed its forms. r²SCAN relaxed the best in a periodic bicrystal, whose boundaries are about 12 Å apart, and this is the lowest that ended soundly, or the simplest that ties with it. It was then set between two perfect crystals at r²SCAN's lattice, which were held at the offset of that bicrystal's grains, and r²SCAN relaxed the 25 Å between them again, in a slab with about 7 Å or more of each.", "tests": "On 15 ordered grain boundaries in 11 conductors, 25 Å of each crystal in the slab changed the resistance by at most 0.5%. Relaxing a region about 10 Å thicker around each of those boundaries changed its resistance by at most 2%. As a second code, SIESTA with TBtrans repeated 200 of our smaller ordered boundaries in PBEsol, on the same structures and by the same formula. Of those, 95 had a guest, and 183 were drawn at random. It gave no result on 2 more. Our DFT code's whole resistance differed from SIESTA's by a median 1.3%, and by at most 20%.", "lab_check": "This method missed its lab check. As a share of what measured polycrystals show for each boundary crossed, which is itself uncertain by up to twofold, the median resistance of clean coincidence boundaries was about 90% in Al, 20% in Cu and 20% in Ni. Against less certain measurements it was about 50% in Au and 80% in Mo. Aluminium's coherent twin resisted 9 times as much as in its one measurement, in each of two programs. Earlier studies by this method missed too, as real boundaries in bulk metals resisted more than the calculated ones.", "doubts": ["Some of these results are doubtful; see the notes after them."], "results": {"r²SCAN": {"specific_resistance_fOhm_m2": 1.5, "conductance_per_fOhm_m2": 0.3664, "perfect_crystal's_ballistic_conductance_per_fOhm_m2": 0.815, "percent_of_channels_reflected": 55.1, "program's_estimate_of_the_k_sum's_error_in_the_conductance_percent": 0.9}, "PBEsol": {"specific_resistance_fOhm_m2": 1.37, "conductance_per_fOhm_m2": 0.4022, "perfect_crystal's_ballistic_conductance_per_fOhm_m2": 0.897, "percent_of_channels_reflected": 55.2, "program's_estimate_of_the_k_sum's_error_in_the_conductance_percent": 0.9}, "LAK": {"specific_resistance_fOhm_m2": 1.77, "conductance_per_fOhm_m2": 0.3146, "perfect_crystal's_ballistic_conductance_per_fOhm_m2": 0.709, "percent_of_channels_reflected": 55.6, "program's_estimate_of_the_k_sum's_error_in_the_conductance_percent": 0.8}, "PBEsol+SOC": {"specific_resistance_fOhm_m2": 1.57, "conductance_per_fOhm_m2": 0.3476, "perfect_crystal's_ballistic_conductance_per_fOhm_m2": 0.764, "percent_of_channels_reflected": 54.5, "program's_estimate_of_the_k_sum's_error_in_the_conductance_percent": 0.9}}, "range_across_methods_as_percent_of_their_mean": 25.5, "resistivity_that_one_such_boundary_across_a_line_every_10_nm_would_add_uOhm_cm": {"r²SCAN": 15.0, "PBEsol": 13.7, "LAK": 17.7, "PBEsol+SOC": 15.7}, "copper_calculated_likewise": {"boundary": "Σ5 (210)[001] symmetric tilt boundary", "specific_resistance_fOhm_m2": {"r²SCAN": 0.142, "PBEsol": 0.14, "LAK": 0.146}, "this_boundary's_over_that": {"r²SCAN": 11, "PBEsol": 9.8, "LAK": 12}}, "the_boundary": {"about": "In r²SCAN, for the clean boundary in the periodic bicrystal. A bond joins atoms within 3.83 Å. An atom is disturbed if its neighbours lie, as a root mean square, over a tenth of the shortest bond from their places in either grain.", "lattice_constants_A": [3.169, 3.169, 3.169], "energy_J_m2": 2.606, "excess_volume_A3_per_A2": 0.29, "repeat's_area_A2": 57.7, "the_boundary's_plane_is": "no mirror or glide plane", "disturbed_atoms_per_nm2": 29.5, "net_bonds_missing_per_nm2": 10.4, "shortest_distances_A": {"bicrystal": {"W–W": 2.47}, "bulk": {"W–W": 2.74}}}, "its_electrons": {"method": "r²SCAN", "percent_reflected_at_0.15_eV_below_the_Fermi_level_at_it_and_0.15_eV_above": [53, 55, 58], "least_and_most_Bader_charge_e": {"between_the_crystals": {"W": [-0.17, 0.14]}, "in_the_lower_crystal": {"W": 0.02}}}, "structure": {"repeat_in_the_plane_A": [[4.4816, 0.0, 0.0], [2.2408, 12.8725, 0.0]], "lower_crystal": {"fills_the_heights_below_A": 0.197, "vectors_A": [[-4.4816, 0.0, 0.0], [-2.2408, -12.8725, 0.0], [-2.2408, -1.5603, 0.2758]], "atoms_A": [["W", 4.482, 9.974, 6.127]]}, "atoms_between_A": [["W", 4.482, 4.123, 0.334], ["W", 2.241, 2.569, 0.605], ["W", 4.482, 1.008, 0.877], ["W", 4.482, 12.319, 1.152], ["W", 2.241, 10.757, 1.429], ["W", 4.482, 9.195, 1.712], ["W", 2.241, 7.638, 1.993], ["W", 4.482, 6.082, 2.275], ["W", 2.241, 4.528, 2.547], ["W", 4.482, 2.969, 2.812], ["W", 2.241, 1.405, 3.076], ["W", 2.241, 12.706, 3.344], ["W", 4.482, 11.134, 3.626], ["W", 2.241, 9.569, 3.921], ["W", 4.482, 8.014, 4.215], ["W", 2.241, 6.465, 4.507], ["W", 4.482, 4.922, 4.777], ["W", 2.241, 3.371, 5.026], ["W", 4.482, 1.808, 5.267], ["W", 2.241, 0.225, 5.527], ["W", 2.241, 11.521, 5.801], ["W", 4.482, 9.951, 6.119], ["W", 2.241, 8.391, 6.432], ["W", 4.482, 6.851, 6.754], ["W", 2.241, 5.311, 7.025], ["W", 4.482, 3.768, 7.247], ["W", 2.241, 2.197, 7.46], ["W", 4.482, 0.621, 7.666], ["W", 4.482, 11.908, 7.964], ["W", 2.241, 10.332, 8.28], ["W", 4.482, 8.789, 8.681], ["W", 2.241, 7.225, 9.021], ["W", 4.482, 5.696, 9.334], ["W", 2.241, 4.132, 9.506], ["W", 4.482, 2.567, 9.616], ["W", 2.241, 0.946, 9.837], ["W", 2.241, 12.262, 10.04], ["W", 4.482, 10.852, 10.519], ["W", 2.241, 9.352, 10.748], ["W", 4.482, 7.597, 11.283], ["W", 2.241, 5.966, 11.713], ["W", 2.241, 2.697, 11.808], ["W", 4.482, 4.299, 11.814], ["W", 4.482, 1.115, 11.812], ["W", 4.482, 9.99, 13.017], ["W", 2.241, 8.409, 13.041], ["W", 2.241, 11.651, 13.103], ["W", 2.241, 0.461, 13.522], ["W", 4.482, 2.28, 13.988], ["W", 2.241, 3.822, 14.149], ["W", 4.482, 5.352, 14.313], ["W", 2.241, 6.732, 14.852], ["W", 4.482, 8.299, 15.053], ["W", 2.241, 9.896, 15.272], ["W", 4.482, 11.454, 15.435], ["W", 4.482, 0.145, 15.731], ["W", 2.241, 1.717, 16.034], ["W", 4.482, 3.324, 16.361], ["W", 2.241, 4.846, 16.664], ["W", 4.482, 6.407, 16.953], ["W", 2.241, 7.979, 17.252], ["W", 4.482, 9.542, 17.468], ["W", 2.241, 11.103, 17.7], ["W", 4.482, 12.65, 17.964], ["W", 4.482, 1.337, 18.254], ["W", 2.241, 2.888, 18.553], ["W", 4.482, 4.455, 18.852], ["W", 2.241, 6.017, 19.142], ["W", 4.482, 7.587, 19.413], ["W", 2.241, 9.159, 19.674], ["W", 4.482, 10.716, 19.929], ["W", 2.241, 12.267, 20.19], ["W", 2.241, 0.948, 20.47], ["W", 4.482, 2.501, 20.757], ["W", 2.241, 4.064, 21.048], ["W", 4.482, 5.626, 21.329], ["W", 2.241, 7.196, 21.609], ["W", 4.482, 8.761, 21.876], ["W", 2.241, 10.323, 22.144], ["W", 4.482, 11.88, 22.414], ["W", 4.482, 0.565, 22.691], ["W", 2.241, 2.124, 22.971], ["W", 4.482, 3.684, 23.253], ["W", 2.241, 5.244, 23.529], ["W", 4.482, 6.806, 23.807], ["W", 2.241, 8.364, 24.08], ["W", 4.482, 9.924, 24.353], ["W", 2.241, 11.477, 24.627]], "upper_crystal": {"fills_the_heights_above_A": 24.764, "vectors_A": [[4.4816, 0.0, 0.0], [2.2408, 12.8725, 0.0], [2.2408, 1.5603, 0.2758]], "atoms_A": [["W", 2.241, 2.898, 18.558]]}}, "notes_on_the_results": {"doubts": ["In the transmission's longer slab r²SCAN leaves a force of 0.16 eV/Å on a relaxed atom."]}, "run_times": ["r²SCAN relaxation between two leads, in our DFT code (138 atoms): 21 s on one H100.", "r²SCAN transmission in our DFT code (196 atoms): 192 s on one H100.", "PBEsol transmission in our DFT code (196 atoms): 198 s on one H100.", "LAK transmission in our DFT code (196 atoms): 307 s on one H100.", "PBEsol+SOC transmission in our DFT code (196 atoms): 1,326 s on one H100."]}